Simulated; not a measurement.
{"material": "amorphous Ga₂O₃", "defect": "Ti in place of Ga", "method": "These results are calculated by density functional theory, in the hybrid HSE06 unless a key names another functional. The film is modelled by 6 periodic cells, with no surface, which were chosen from 8 for a low energy and a wide gap. First the learned potential PET-MAD-S 1.6 quenched them from the melt at about 50 K/ps, with springs to keep hot anions from pairing. r²SCAN then aged each by keeping whichever of over 100 local disturbances lowered it, and r²SCAN+rVV10 relaxed it to zero stress. Plain r²SCAN then relaxed its atoms once more. Each site is a random Ga atom of a cell. The film only relaxes about the defect, and isn't melted or annealed with it, so an impurity that was there during growth may be bonded otherwise. Our plane-wave PAW DFT code relaxed each charge at fixed volume and spin, first in r²SCAN (500 eV) from distorted starts and from the neighbouring charges' structures, and then in HSE06 (450 eV) from the best of those, at the k-point (¼, ¼, ¼), with Γ too for the band edges. Spin–orbit coupling and zero-point motion are left out. Charged cells have Kumagai and Oba's correction, and vertical levels that of Gake et al., both in our own code, with the film's dielectric constants from perturbation theory in r²SCAN, at Γ in one to three of its cells.", "known_error": "In our tests, mostly on vacancies, H and main-group guests in oxides and nitrides, a site's thermodynamic level in HSE06 moved by 0.05 eV in VASP at the same structures (root mean square), by 0.2 in a cell four times as large, and by 0.2 with 60% more starts, which moved a mean of six sites by 0.1. Most hardly moved, and a few by 1 eV or more. Those starts moved HSE06's vertical levels by 0.4 eV, and formation energies in both HSE06 and r²SCAN by 0.2, apart from two sites in Si₃N₄. Where we compared them, HSE06's gaps of such cells lay from about 1.5 eV under measured ones (SiO₂ and AlN) to about 1 over (Nb₂O₅), so whether a level near an edge is in a real film's gap isn't settled.", "check_against_measurements": "In HSE06, eleven vertical levels in amorphous oxides were 0.9 eV from measured absorption, photoemission and detrapping energies (root mean square), which misses our bar of 0.6, though an absorption also has the attraction that these leave out. The error in a change was 1.2 eV, against 2.1 for predicting none. HSE06's thermodynamic levels in two silicate glasses failed against redox potentials in melts: under 80% of pairs were in order, and changes were worse than predicting none. A melt compensates each charge and these cells don't, and the errors follow the defect's charge, by about 1 eV for each unit.", "definitions": "A level is the Fermi level at which two relaxed charges are equal in energy, whatever barrier lies between them. A vertical level keeps the atoms of its first charge, and has no attraction between electron and hole. Each method's edges are its own highest filled and lowest empty levels of the same cell with nothing added. They can be tail states, and they and the film's own traps can lie on the miscoordinated atoms that a fast quench leaves. U is the level at which a charge gains an electron less that at which it loses one. It is given only at sites where every carrier is on or beside the defect, and the spin on the Ti changes in both steps with no bond between anions made or broken, so its mean needn't be the difference of the mean levels. A carrier counts as spread if under about half of it lies in a sphere of 15 atoms' volume. So small a cell can't hold a shallow, hydrogen-like state. A state with no unpaired electron is spin-restricted. Each method has its own state of each charge, which is the lowest that it found, except that one with a spread carrier has to be 0.7 eV lower to count, and one with a carrier trapped elsewhere 0.5 eV. Charges that weren't tried can be lower, as the film itself can trap further carriers. A bond is any contact within 0.45 Å of the covalent radii's sum that no third atom bridges at over 80°. Formation energies have the Fermi level at the method's own valence edge, and exchange atoms with ω-Ti and α-Ga. They leave out what the glass itself gained, where undoing the defect shows a gain. If the Ti held all the change, its formal valence would be the charge plus 3.", "charges_tried": ["+1", "0", "−1"], "sites": 6, "levels": [{"charges": "+1/0", "above_valence_edge_in_hse06_ev": {"mean": 3.73, "standard_deviation": 0.17, "sites": 6}, "below_conduction_edge_in_hse06_ev": {"mean": 0.02, "standard_deviation": 0.17, "sites": 6}, "above_valence_edge_by_site_in_hse06_ev": [3.86, 3.58, 3.85, 3.85, 3.45, 3.79], "above_valence_edge_in_r2scan_ev": {"mean": 3.04, "standard_deviation": 0.24, "sites": 3}, "notes_on_hse06": ["At 3 of the 6 sites it lies above the conduction edge, so charge 0 is at best metastable."]}, {"charges": "0/−1", "above_valence_edge_in_hse06_ev": {"mean": 4.94, "sites": 1}, "below_conduction_edge_in_hse06_ev": {"mean": -1.08, "sites": 1}, "above_valence_edge_by_site_in_hse06_ev": [4.94, null, null, null, null, null], "above_valence_edge_in_r2scan_ev": {"mean": 3.66, "sites": 1}, "notes_on_hse06": ["At 5 of the 6 sites there is no value, as a carrier is spread over the cell at charge −1.", "At 1 of the 6 sites it lies above the conduction edge, so charge −1 is at best metastable."]}], "vertical_levels": [{"from_charge": "0", "to_charge": "+1", "above_valence_edge_in_hse06_ev": {"mean": 2.46, "standard_deviation": 0.26, "sites": 6}, "below_conduction_edge_in_hse06_ev": {"mean": 1.29, "standard_deviation": 0.29, "sites": 6}, "above_valence_edge_by_site_in_hse06_ev": [2.33, 2.53, 2.64, 2.73, 2.01, 2.52]}, {"from_charge": "−1", "to_charge": "0", "above_valence_edge_in_hse06_ev": {"mean": 1.9, "sites": 1}, "below_conduction_edge_in_hse06_ev": {"mean": 1.96, "sites": 1}, "above_valence_edge_by_site_in_hse06_ev": [1.9, null, null, null, null, null], "notes_on_hse06": ["At 5 of the 6 sites there is no value, as a carrier lay away from the defect, the orbital nearest the gap wasn't the defect's, the changed state wasn't found on it, or a calculation failed. The mean leaves such sites out."]}], "u_by_charge_in_hse06_ev": {"0": {"mean": 1.09, "sites": 1}}, "states_in_hse06": [{"charge": "+1", "sites_where_it_is_the_lowest_of_the_charges_tried_somewhere_in_the_gap": 6, "sites_by_unpaired_electrons": {"0": 6}, "bonds_of_the_added_Ti": {"O": {"mean_number": 5.2, "mean_length_angstrom": 1.92}}, "formation_energy_in_r2scan_ev": {"mean": -5.36, "standard_deviation": 0.22, "sites": 6}}, {"charge": "0", "sites_by_where_its_carriers_lie": {"on or beside the defect": 6}, "sites_where_it_is_the_lowest_of_the_charges_tried_somewhere_in_the_gap": 3, "sites_by_unpaired_electrons": {"1": 6}, "sites_by_element_with_most_spin": {"Ti": 6}, "spin_on_the_added_Ti_where_the_state_has_unpaired_electrons": {"mean": 0.89, "standard_deviation": 0.01, "sites": 6}, "bonds_of_the_added_Ti": {"O": {"mean_number": 5.2, "mean_length_angstrom": 2.01}}, "formation_energy_in_r2scan_ev": {"mean": -2.35, "standard_deviation": 0.11, "sites": 3}}, {"charge": "−1", "sites_by_where_its_carriers_lie": {"some spread over the cell": 5, "on or beside the defect": 1}, "sites_where_it_is_the_lowest_of_the_charges_tried_somewhere_in_the_gap": 0, "sites_by_unpaired_electrons": {"0": 1}, "bonds_of_the_added_Ti": {"O": {"mean_number": 5.0, "mean_length_angstrom": 1.98}, "Ga": {"mean_number": 1.0, "mean_length_angstrom": 2.75}}, "formation_energy_in_r2scan_ev": {"mean": 1.31, "sites": 1}}], "film": {"cells": 6, "atoms_in_a_cell": {"Ga": 42, "O": 63}, "atoms_of_all_its_cells_by_number_of_bonds_in_r2scan": {"Ga": {"4": 111, "5": 120, "6": 21}, "O": {"2": 10, "3": 322, "4": 46}}, "density_in_r2scan_rvv10_g_per_cm3": 5.35, "static_dielectric_constant_in_r2scan": 11.3, "electronic_dielectric_constant_in_r2scan": 3.55, "gap_in_hse06_ev": 3.75, "gap_in_r2scan_ev": 2.55, "cells_found_to_trap_one_hole_stably_with_nothing_added_in_hse06": "6 of 6", "level_of_that_hole_above_valence_edge_in_hse06_ev": {"mean": 0.84, "standard_deviation": 0.19, "sites": 6}, "cells_found_to_trap_one_electron_stably_with_nothing_added_in_hse06": "0 of 6"}, "run_times": ["a batch of r²SCAN relaxations in our DFT code, 61 runs (105 atoms): 14 to 1,102 s each on 16 vCPUs (AMD EPYC, Intel Xeon).", "a batch of r²SCAN single points in our DFT code, 6 runs (105 atoms): 9 to 13 s each on 16 vCPUs (AMD EPYC).", "a batch of HSE06 relaxations in our DFT code, 33 runs (105 atoms): 71 to 1,428 s each on 16 vCPUs (AMD EPYC).", "a batch of HSE06 single points in our DFT code, 12 runs (105 atoms): 29 to 387 s each on 16 vCPUs (AMD EPYC)."]}